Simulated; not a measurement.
{"formula": "C22H28MnN4O6", "space_group": "P-1", "property": "effective masses", "method": {"name": "r²SCAN+rVV10 without spin–orbit coupling or phonons, as the bare bands' conductivity masses, averaged over each edge's carriers at 300 K", "program": "The DFT code and BoltzTraP2 26.3.1", "known_error": "We have no test on magnets or on bands as narrow as its holes', whose masses depend strongly on the functional, and whose real carriers often hop as small polarons."}, "notes": ["A carrier's mass is the harmonic mean over directions.", "The distance to the next band is the least at one k-point, among the states within 0.1 eV of the edge.", "A density-of-states mass is that of one band with both spins which would hold as many carriers.", "The moments are held in their order, which a real crystal may have lost at 300 K. Another order, even of nearly the same energy, can halve or double a heavy mass.", "Values are capped at 50 mₑ. A heavier mass is only rough, and the interpolation's noise can make it far too light.", "Coordinates of k are in the reciprocal axes of the conventional cell.", "The remaining notes are on the crystal's structure and ground state.", "Without a U, the gap in r²SCAN+rVV10 of a compound with moments on an open d shell can be several times too narrow.", "r²SCAN+rVV10 can choose the wrong magnetic order, or give one to a crystal that really has none."], "caution": "Some of these results are doubtful; see the notes after them.", "structure": {"cell": {"a": 5.539, "b": 9.225, "c": 10.6, "alpha": 92.86, "beta": 93.92, "gamma": 101.02}, "sites": [["N", "2i", -0.0107, 0.2242, 0.0869], ["N", "2i", 0.1281, 0.4435, 0.1852], ["H", "2i", 0.0698, 0.387, 0.4257], ["H", "2i", 0.1386, 0.9358, 0.5234], ["H", "2i", 0.1854, 0.4579, 0.8562], ["H", "2i", 0.2009, 0.7613, 0.4799], ["H", "2i", 0.1832, 0.6522, 0.2707], ["H", "2i", 0.2393, 0.3341, 0.6347], ["H", "2i", 0.2323, 0.123, 0.8278], ["H", "2i", 0.3662, 0.7364, 0.9784], ["H", "2i", 0.3498, 0.277, 0.1837], ["H", "2i", 0.3762, 0.1677, 0.4174], ["H", "2i", 0.4075, 0.8609, 0.6914], ["H", "2i", 0.4651, 0.0607, 0.8823], ["H", "2i", 0.4397, 0.6147, 0.1958], ["H", "2i", 0.4788, 0.1244, 0.6564], ["Mn", "1a", 0, 0, 0], ["C", "2i", 0.1068, 0.5558, 0.8654], ["C", "2i", 0.191, 0.6924, 0.9261], ["C", "2i", 0.1819, 0.9216, 0.2664], ["C", "2i", 0.1784, 0.3091, 0.1543], ["C", "2i", 0.2587, 0.4371, 0.4582], ["C", "2i", 0.2849, 0.8785, 0.4962], ["C", "2i", 0.2942, 0.5678, 0.2551], ["C", "2i", 0.354, 0.4087, 0.5771], ["C", "2i", 0.3829, 0.9382, 0.3741], ["C", "2i", 0.403, 0.5286, 0.3801], ["C", "2i", 0.4866, 0.8992, 0.6043], ["O", "2i", 0.0345, 0.1378, 0.7144], ["O", "2i", 0.2461, 0.9699, 0.1604], ["O", "2i", 0.3276, 0.1062, 0.9077]], "relaxed_in": "r²SCAN+rVV10", "starting_structure": "a measured one from the Crystallography Open Database"}, "values": {"electron_mass_mₑ": 2.8, "electron_masses_by_direction_mₑ": {"along a": 0.99, "at 7° from the normal to the ac plane": 38, "at 8° from c": "over 50"}, "electron_mass_within_layers_mₑ": 8.6, "electron_density_of_states_mass_mₑ": 4.2, "effective_density_of_conduction_states_at_300_K_per_cm3": 2.1e+20, "conduction_bottom_at": "zone-boundary point k = (−0.5, 0.5, 0.5)", "distance_to_the_next_conduction_band_of_its_spin_eV": 0.36, "distance_to_the_conduction_bottom_of_the_other_spin_eV": 0.01, "hole_mass_mₑ": "over 50", "hole_masses_by_direction_mₑ": {"at 2° from a": "over 50", "at 8° from [011]": "over 50", "at 9° from [01−1]": "over 50"}, "hole_mass_within_layers_mₑ": "over 50", "hole_density_of_states_mass_mₑ": 13, "effective_density_of_valence_states_at_300_K_per_cm3": 1.1e+21, "valence_top_at": "zone-boundary point k = (0.5, 0, −0.5)", "distance_to_the_next_valence_band_of_its_spin_eV": 0.2, "distance_to_the_valence_top_of_the_other_spin_eV": 1.88}, "ground_state": {"method": "r²SCAN+rVV10", "program": "dft", "energy_above_hull_meV_per_atom": 139, "magnetic_order": "ferromagnetic", "kind_of_order_is_decided_in_this_method": false}, "notes_on_the_results": {"notes": ["Electrons, whose edge lies at the zone-boundary point k = (−0.5, 0.5, 0.5): 0.99 mₑ along a, 37.6 at 7° from the normal to the ac plane and 68 at 8° from c, with a harmonic mean of 2.85. Within the layers the mass runs from 4.84 mₑ at 16° from [1−11] to 38.5 at 21° from the normal to the ac plane, with a harmonic mean of 8.61. Their density-of-states mass, that of one band with both spins which would hold as many carriers as all their valleys do, is 4.18 mₑ. At the edge's own wavevector, the next band of its spin lies 0.51 eV higher. Among the states within 0.1 eV of the edge, that vertical distance falls to about 0.36 eV. The other spin's edge lies about 0.01 eV higher.", "Holes, whose edge lies at the zone-boundary point k = (0.5, 0, −0.5): 110 mₑ at 2° from a, 730 at 8° from [011] and 4100 at 9° from [01−1], with a harmonic mean of 290. Within the layers the mass runs from 420 mₑ at 5° from [101] to 1100 at 3° from b, with a harmonic mean of 600. Their density-of-states mass, that of one band with both spins which would hold as many carriers as all their valleys do, is 12.5 mₑ. At the edge's own wavevector, the next band of its spin lies 0.37 eV lower. Among the states within 0.1 eV of the edge, that vertical distance falls to about 0.20 eV. The other spin's edge lies about 1.88 eV lower.", "The gap of these bands, 2.12 eV, is well under HSE06's, 3.77, so their edges may be other states than the real ones, or have other shapes.", "The remaining notes are on the crystal's structure and ground state.", "The magnetic order is undecided, since the lowest states are too close to rank with confidence."]}, "run_times": {"this_property": ["r²SCAN+rVV10 single point with band energies, 5 runs (61 atoms, 96 k-points, spin-polarised): from 50 s (bands at 43 k-points) to 2.5 min (bands at 275 k-points) on 16 vCPUs (AMD EPYC), summing to 8.1 min.", "BoltzTraP2, band interpolation and Boltzmann transport (61 atoms, 6 bands, 337 irreducible k-points): 7 s on 4 vCPUs (AMD EPYC).", "Together these used 2.2 vCPU-hours."]}}